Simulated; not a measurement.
{"formula": "Sc2SbP", "space_group": "R-3m", "property": "band gap", "method": {"name": "HSE06, without phonons or spin–orbit coupling, but for the values that name the coupling", "program": "dft", "known_error": "In our tests HSE06 closed several narrow gaps, of up to 0.3 eV, and an optical one of 0.75 eV. A zero can also be false where the real crystal has a lower symmetry."}, "structure": {"cell": {"a": 3.913, "c": 19.793}, "sites": [["Sc", "6c", 0, 0, 0.2403], ["Sb", "3a", 0, 0, 0], ["P", "3b", 0, 0, 0.5]], "relaxed_in": "r²SCAN", "starting_structure": "a calculated one from the Alexandria database"}, "values": {"band_gap_eV": 0.0, "band_gap_with_spin_orbit_eV": 0.0}, "ground_state": {"method": "r²SCAN", "program": "dft", "energy_above_hull_meV_per_atom": 35, "band_gap_eV": 0.0, "band_gap_with_spin_orbit_eV": 0.0, "magnetic_order": "none"}, "notes_on_the_results": {"notes": ["When HSE06 is made self-consistent with spin–orbit coupling, there is still no gap."]}, "run_times": {"this_property": ["HSE06 single point with band energies (4 atoms, 196 k-points, bands at 1 k-point): 14 s on 16 vCPUs (Intel Xeon).", "r²SCAN+SOC single point with band energies (4 atoms, 338 k-points, with a search for the band edges over many further k-points): 8 s on 16 vCPUs (Intel Xeon).", "HSE06+SOC single point with band energies (4 atoms, 196 k-points, bands at 2 k-points): 2.8 min on 16 vCPUs (Intel Xeon).", "Together these used 51 vCPU-minutes."]}}